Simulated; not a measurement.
{"step": "CH2C* → CHC* + H*", "face": "ε-TaN(10-11)", "about": "Part of a network of reactions for the thermal atomic layer deposition of TaN on itself. The slab was cut from the crystal at rev-vdW-DF2's lattice (a = 5.210, c = 2.913 Å), and is 9.2 Å thick, with its lowest 58% of atoms held and N outermost. In rev-vdW-DF2 it had the lowest surface energy of 12 endings with the film's own formula, of 4 low-index faces that aren't polar, each in its smallest cell. In rev-vdW-DF2's tests of this slab with Cl, CO and an adatom, a finer k-mesh than the energies' moved an energy of adsorption by up to 0.02 eV (0.7%), a wider cell (where the site was the same) by 0.006 eV (0.3%), and more held layers by 0.03 eV (1.1%), where the percentages are of those energies' mean size. Vibrations are taken on a rigid slab, so by the reduced mass the stretch of a bond to one of its N, other than H's, can be a quarter or more too low. The film is taken to be this form of the crystal, though it may grow in another, or be amorphous.", "method": "Plane-wave PAW DFT in our DFT code. rev-vdW-DF2 made the structures and vibrations, from starts that learned potentials proposed, and r²SCAN+rVV10, optB88-vdW and RPBE are single points on those structures. optB88-vdW is close kin to rev-vdW-DF2, so their agreement shows little, and RPBE has no dispersion, so it binds large fragments too weakly. A star marks what is adsorbed. Each fragment is alone in its cell on a clean face, where a film that grows is crowded and rough. Energies are electronic, with no zero-point energy unless they say so. The slab is Ta48N48, with its lowest 56 atoms held, in a cell of 1.12 nm² by 25 Å, with a dipole correction. Its k-mesh is 2×2 shifted for structures and 3×3 shifted for energies, which are extrapolated from a Gaussian smearing of 0.2 eV. Each energy had a search for lower electronic states. rev-vdW-DF2's also tested for a magnet, and the other methods have spin only where it found one. Wavenumbers are with the slab held still, so by the reduced mass the stretch of a bond to one of its atoms is too low, by up to about half where that atom is much the lighter. Reactants and products are each at their lowest found, and apart, from runs that aren't among those timed here. Atoms count as bonded within 1.22 times the sum of their covalent radii plus 0.1 Å, and hollows of different stacking aren't told apart.", "search": "The learned potential PET-MAD began 18 scans and 40 guesses with the bonds half made, and refined the lowest, which it also tried at 24 other places. Another learned potential climbed from 32 copies of the lowest tops. DFT tried 4 of the lowest paths, and a lower one may exist. Moves between sites and conformers are taken to be faster than the step. One calculator jumped between all these structures, which is the likely cause of any warning on its trajectory's energy.", "known_errors": ["Against 15 barriers of small molecules on Ru, Rh, Ir and NiAl, derived from measurements (three are those of functionals that match molecular beams, one of them RPBE), the mean absolute error was 0.41 eV (46% of the mean size) in rev-vdW-DF2, 0.50 (55%) in r²SCAN+rVV10, 0.35 (39%) in optB88-vdW and 0.16 (18%) in RPBE. On average rev-vdW-DF2 put the 7 from the gas 0.56 eV (77%) too low, the 5 splittings on the surface 0.29 eV (31%) too low and the 3 recombinations 0.28 eV (22%) too high. In rev-vdW-DF2, 29 differences between them of over 0.2 eV (0.87 on average) were 58% off, and 86% had the right sign. So rev-vdW-DF2 missed our pass mark (0.2 eV and 25%, with differences under 50% off and 85% right in sign). RPBE met it. Trends between faces are barely tested. No measured case had a halogen, a precursor or a large ligand, or was on Mo or a silicide.", "A random 162 steps were searched again on PET-MAD alone, about three times as hard and from another seed. In rev-vdW-DF2 its top was over 0.1 eV lower (about 14% of a typical barrier) in 24, and that much higher in 11. Only 10 of the lower ones were converged saddles that lead to the products, and those were at most 0.5 eV lower.", "As a test of the program alone, VASP made r²SCAN+rVV10 single points on the same structures for 1099 steps of smaller fragments without spin. Its barriers differed from our DFT code's by a mean 0.004 eV (0.6% of their mean size), and by at most 0.03."], "outcome": "The top is a saddle that was converged on DFT's forces, with a negative curvature along its mode. DFT relaxations from its two sides gave the structures before and after it. Those could stop at 0.05 eV/Å, so either may be a shelf and no true minimum.", "top_above_the_reactants_eV": {"rev-vdW-DF2": 0.62, "r²SCAN+rVV10": 0.56, "optB88-vdW": 0.67, "RPBE": 0.9, "range": "0.34 eV, 49% of their mean size (0.11 eV without RPBE)"}, "reaction_energy_eV": {"rev-vdW-DF2": -0.48, "r²SCAN+rVV10": -0.58, "optB88-vdW": -0.41, "RPBE": -0.18, "range": "0.40 eV, 97% of their mean size (0.17 eV without RPBE)", "signs": "agree"}, "rates": {"about": "By transition-state theory, at kT/h over the highest in free energy of the top and the two sides, with no tunnelling, diffusion or count of equivalent paths. Where two fragments meet, a constant is per site, and is to be multiplied by both coverages. The adsorbate's atoms vibrate harmonically on a rigid slab, with imaginary modes and those under 50 cm⁻¹ raised to that, which understates the entropy of what is loosely bound.", "°C": [200, 300, 400], "forward": {"rev-vdW-DF2_zero_point_change_to_the_top_eV": -0.14, "rev-vdW-DF2_prefactor_over_the_top_at_300_°C_per_s": "4.0e+12", "log10_rate_constant_per_s": {"rev-vdW-DF2": [7.4, 8.4, 9.0], "r²SCAN+rVV10": [8.1, 8.9, 9.5], "optB88-vdW": [6.9, 7.9, 8.7], "RPBE": [4.4, 5.9, 6.9], "range": [3.7, 3.0, 2.6], "range_without_RPBE": [1.2, 1.0, 0.8]}}, "backward": {"rev-vdW-DF2_zero_point_change_to_the_top_eV": -0.03, "rev-vdW-DF2_prefactor_over_the_top_at_300_°C_per_s": "1.0e+13", "log10_rate_constant_per_s": {"rev-vdW-DF2": [1.6, 3.6, 5.1], "r²SCAN+rVV10": [1.1, 3.2, 4.7], "optB88-vdW": [1.7, 3.7, 5.2], "RPBE": [1.7, 3.8, 5.2], "range": [0.6, 0.6, 0.5], "range_without_RPBE": [0.6, 0.5, 0.5]}}}, "in_rev-vdW-DF2": {"apart": {"CH2C*": "C to 3 Ta; C to 1 Ta", "CHC*": "C to 3 Ta (×2)", "H*": "H to 2 Ta"}, "along_the_path": {"before": {"eV_against_the_top_on_the_structures_mesh": -0.44, "parting_C2–H4_Å": 1.15, "bonded": "C to 3 Ta; C to 2 Ta; H to 1 Ta"}, "top": {"eV_against_the_top_on_the_structures_mesh": 0.0, "parting_C2–H4_Å": 1.67, "bonded": "C to 3 Ta; C to 2 Ta; H to 1 Ta"}, "after": {"eV_against_the_top_on_the_structures_mesh": -0.25, "parting_C2–H4_Å": 2.47, "bonded": "C to 3 Ta; C to 2 Ta; H to 1 Ta"}}, "at_the_top": {"bonds_to_the_slab_Å": {"C1–Ta(s)": [2.2, 2.24, 2.42], "C2–Ta(s)": [2.31, 2.4], "H4–Ta(s)": [1.85]}, "own_bonds_Å": {"C1–C2": 1.38, "C2–H3": 1.1}, "bader_charge_e": -1.5, "bader_charges_e": {"C1": -0.85, "C2": -0.46, "H3": 0.07, "H4": -0.27}, "work_function_eV": {"clean": 4.28, "with_it": 4.45}, "d_band_centre_of_the_bonded_atoms_when_clean_eV": 0.9, "largest_move_of_a_slab_atom_Å": 0.18, "wavenumbers_cm-1": "741i 257 349 386 431 514 703 903 1088 1260 1643 2981", "structure_Å": "C1 0.00 0.00 0.46; C2 0.65 1.16 0.85; H3 1.21 1.22 1.80; H4 -0.21 2.54 1.20; Ta(s) 1.69 0.46 -1.20; Ta(s) -1.77 0.43 -0.83; Ta(s) 0.37 -1.96 -0.47; Ta(s) 0.40 3.04 -0.47"}}, "run_times": ["a search for a fragment's poses with the learned potential PET-MAD (100 atoms): 174 s on 16 vCPUs (AMD EPYC).", "a search for a step's saddles with the learned potential PET-MAD (100 atoms): 753 s on 16 vCPUs (Intel Xeon).", "rev-vdW-DF2 search for a saddle and its ends in our DFT code, with the learned potential PET-MAD choosing the steps, 2 runs (100 atoms): 817 to 1,291 s each on 16 vCPUs (AMD EPYC, Intel Xeon).", "rev-vdW-DF2 relaxation of a slab in our DFT code (96 atoms): 72 s on 16 vCPUs (AMD EPYC).", "rev-vdW-DF2 single point on a slab in our DFT code, with a search for lower electronic states, 3 runs (96 to 100 atoms): 51 to 1,028 s each on 16 vCPUs (Intel Xeon).", "r²SCAN+rVV10 single point on a slab in our DFT code, with a search for lower electronic states, 2 runs (96 to 100 atoms): 514 to 578 s each on 16 vCPUs (Intel Xeon).", "optB88-vdW single point on a slab in our DFT code, with a search for lower electronic states, 2 runs (96 to 100 atoms): 78 to 105 s each on 16 vCPUs (AMD EPYC).", "RPBE single point on a slab in our DFT code, with a search for lower electronic states, 2 runs (96 to 100 atoms): 101 to 153 s each on 16 vCPUs (AMD EPYC, Intel Xeon).", "searches for saddles and their ends with a learned potential, and not DFT (100 atoms): 20 s on one shared H100.", "rev-vdW-DF2 force constants of an adsorbate by finite differences in our DFT code (100 atoms): 815 s on 16 vCPUs (AMD EPYC)."]}